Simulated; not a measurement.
{"formula": "TiCoGe", "space_group": "P-62m", "property": "plasma frequency and Fermi velocity", "method": {"name": "r²SCAN", "program": "The DFT code and BoltzTraP2 26.3.1", "known_error": "In our tests on 28 metals, its plasma frequencies missed the measured ones by 13% in the median and were mostly too high, most of all in the magnets Fe and FeSn, at 1.7 and 2.6 times the measured."}, "notes": ["BoltzTraP2 interpolated the bands from 510 irreducible k-points. The sums over the Fermi surface are at 300 K, without spin–orbit coupling. The plasma frequency is Drude's, unscreened. All electrons are taken to have one mean free path λ, which isn't calculated. Correlations that make electrons heavier are left out.", "These are the figures of the magnetic order that is given, and can change much with that order.", "The remaining notes are on the crystal's structure and ground state.", "A crystal with this formula and space group has been made, but this one began from another, predicted structure, and needn't have the same arrangement of atoms.", "r²SCAN puts the magnetic metals Cr, Fe and Co too low in energy beside many of their compounds, so one that has been made can seem unstable, most of all where that element is among its competing phases.", "r²SCAN can give a metal moments that are too large, or that the real one lacks, and can choose the wrong order."], "caution": "Some of these results are doubtful; see the notes after them.", "values": {"plasma_frequency_eV": 1.86, "rms_fermi_velocity_1e5_m_per_s": 2.33, "resistivity_times_mean_free_path_1e-16_ohm_m2": 36.0, "lowest_plasma_frequency_eV": 0.7, "highest_plasma_frequency_eV": 3.06, "resistivity_times_mean_free_path_along_best_axis_1e-16_ohm_m2": 13.9, "resistivity_times_mean_free_path_along_worst_axis_1e-16_ohm_m2": 179}, "structure": {"cell": {"a": 6.656, "c": 3.164}, "sites": [["Ti", "3f", 0.3844, 0, 0], ["Co", "1a", 0, 0, 0], ["Co", "2d", "1/3", "2/3", 0.5], ["Ge", "3g", 0.7252, 0, 0.5]], "relaxed_in": "r²SCAN", "starting_structure": "a calculated one from the Open Quantum Materials Database"}, "ground_state": {"method": "r²SCAN", "program": "dft", "energy_above_hull_meV_per_atom": 61, "magnetic_order": "antiferromagnetic"}, "notes_on_the_results": {"notes": ["The plasma frequency is 0.70 eV in the ab plane and 3.06 along c, with a root mean square of 1.86. On their own k-mesh, these sums have 0.33 states per eV and atom at the Fermi level.", "The resistivity times λ is 179 × 10⁻¹⁶ Ω m² in the ab plane and 13.9 along c, with a harmonic mean of 36.0.", "Its free electrons move almost only along one direction. Such a metal often opens a gap by a Peierls distortion, which needs a larger cell or less symmetry than the relaxation allows.", "The remaining notes are on the crystal's structure and ground state.", "The crystal lies 61 meV per atom above another structure of this formula, one built by analogy with a form of TiMnGe, in space group Ima2."]}, "run_times": {"this_property": ["r²SCAN single point with band energies, 5 runs (9 atoms, 1,024 k-points, spin-polarised): from 21 s (bands at 72 k-points) to 42 s (bands at 320 k-points) on 16 vCPUs (AMD EPYC), summing to 2.8 min.", "BoltzTraP2, band interpolation and Boltzmann transport, 3 runs (9 atoms, 8 bands): from 4 s (72 irreducible k-points) to 6 s (510 irreducible k-points) on 4 vCPUs (AMD EPYC), summing to 15 s.", "Together these used 46 vCPU-minutes."]}}